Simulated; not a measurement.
{"formula": "FeAl2S4", "space_group": "I-4", "property": "Bader charges", "method": {"name": "r²SCAN, with Bader's analysis of the density", "program": "our DFT code", "known_error": "In our tests on over 100 crystals, our DFT code's and VASP's mean charges of an element differed by 0.01 e in the median, and by about 0.3 e at most, in perchlorates, where our DFT code's match a calculation with all the electrons."}, "notes": ["A Bader charge is not an oxidation state: in a salt it's usually smaller, and in an alloy it also counts how the atoms share the space.", "Our own script averages the atoms' charges, and gives any maximum of the density on a bond between two like atoms of a non-metal or metalloid to those atoms.", "The remaining notes are on the crystal's structure and ground state.", "r²SCAN can choose the wrong magnetic order, or give one to a crystal that really has none."], "caution": "The crystal's structure or ground state is in some doubt; see the notes after the results.", "structure": {"cell": {"a": 5.392, "c": 10.174}, "sites": [["Fe", "2a", 0, 0, 0], ["Al", "2b", 0, 0, 0.5], ["Al", "2c", 0, 0.5, 0.25], ["S", "8g", 0.2403, 0.2463, 0.3724]], "relaxed_in": "r²SCAN", "starting_structure": "a calculated one from the Alexandria database"}, "values": {"mean_charges_e": {"Fe": 1.1, "Al": 2.34, "S": -1.45}, "mean_basin_volumes_Å3": {"Fe": 13.5, "Al": 5.2, "S": 31.0}}, "ground_state": {"method": "r²SCAN", "program": "our DFT code", "energy_above_hull_meV_per_atom": 0, "magnetic_order": "antiferromagnetic"}, "notes_on_the_results": {"notes": ["The remaining notes are on the crystal's structure and ground state.", "Without a U, the gap in r²SCAN of a compound with moments on an open d shell can be several times too narrow."]}, "run_times": {"this_property": ["Our DFT code, r²SCAN single point with Bader charges (14 atoms, 128 k-points, spin-polarised): 2.9 min on 16 vCPUs (Intel Xeon)."]}}